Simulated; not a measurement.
{"formula": "CaZn3O4", "space_group": "Amm2", "property": "elastic stiffness", "method": {"name": "r²SCAN, from the stresses under small strains with the atoms relaxed, at 0 K", "program": "dft", "known_error": "In our tests of r²SCAN on semiconductors and insulators without moments, the bulk modulus was typically 6% from the measured one (167 crystals), and the shear modulus 4%, mostly too high (57)."}, "notes": ["The remaining notes are on the crystal's structure and ground state.", "The gap of an oxide of Zn, Cd, In or tetravalent Sn in r²SCAN is often half the real one."], "caution": "Some of these results are doubtful; see the notes after them.", "structure": {"cell": {"a": 3.318, "b": 7.494, "c": 8.043}, "sites": [["Ca", "2a", 0, 0, 0], ["Zn", "2a", 0, 0, 0.3939], ["Zn", "4e", 0.5, 0.202, 0.6757], ["O", "2b", 0.5, 0, 0.2429], ["O", "2b", 0.5, 0, 0.8198], ["O", "4d", 0, 0.2042, 0.5461]], "relaxed_in": "r²SCAN", "starting_structure": "a calculated one from the Alexandria database"}, "values": {"bulk_modulus_GPa": null, "shear_modulus_GPa": null, "young_modulus_GPa": null, "poisson_ratio": null, "elastically_stable": null, "elastic_constants_GPa": null, "density_g_per_cm3": 4.99}, "ground_state": {"method": "r²SCAN", "program": "dft", "energy_above_hull_meV_per_atom": 97, "magnetic_order": "none"}, "notes_on_the_results": {"notes": ["A strain of about 1% moves atoms by up to 0.16 Å, too far for the stresses to be taken as linear in it, so there are no reliable elastic constants. The crystal is very soft along that motion, or unstable. Atoms of the site O1, counting that element's sites in the structure's order, move furthest, one of them roughly along b, under the strain ε₁ = −1%, ε₄ = −1.5% (x along a and y in the plane of a and b).", "A linear fit to the stresses all the same gives, in GPa, C₁₁ = 192, C₁₂ = 92.4, C₁₃ = 92.0, C₂₂ = 183, C₂₃ = 100, C₃₃ = 133, C₄₄ = 35.5, C₅₅ = 52.7, C₆₆ = 32.4 (atoms relaxed under strains of about 1%, x along a and y in the plane of a and b). Hill's mean of those gives a bulk modulus of 118 GPa and a shear modulus of 37.7 GPa. These numbers may be far off, and don't count as results."]}, "run_times": {"this_property": ["r²SCAN relaxation in a fixed cell for the elastic constants, 6 runs (8 atoms, 192 k-points): from 8 s (4 steps) to 17 s (8 steps) on 16 vCPUs (AMD EPYC), summing to 71 s."]}}